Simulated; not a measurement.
{"formula": "V5Si3", "space_group": "I4/mcm", "property": "relaxed structure and formation energy", "method": {"name": "r²SCAN", "program": "dft", "known_error": "On alloys and other crystals with few anions or none in our tests, it missed measured formation enthalpies by 0.05 eV per atom and volumes by 1.5% on average. Its competing phases and elements may have used any of our builds. Put on one zero, their energies agreed within 0.13 meV per atom in nine of ten, but about one magnetic run in fifty ended in another state."}, "notes": ["A learned potential took the relaxation's first steps, and DFT finished it. No distortion of lower symmetry was looked for, except any that an order of spins or orbitals brings, so the crystal may be unstable against one.", "The hull is built from a list of measured and predicted phases of these elements, in the same method. Most of those were relaxed by a learned potential and then loosely by DFT, which in a few left the potential's cell as it was.", "In our tests the cohesive energies of 22 transition metals missed by 0.4 eV per atom on average, and a compound carries its elements' errors in proportion.", "The states at the Fermi level are averaged over about 0.1 eV.", "A label such as V1 counts that element's sites, in the structure's order.", "A crystal with this formula and space group has been made, but this one began from another, predicted structure, and needn't have the same arrangement of atoms.", "The formation energy is relative to bcc V and diamond Si.", "The relaxed crystal is itself among the listed phases, one from the Materials Project."], "structure": {"cell": {"a": 6.162, "c": 10.958}, "sites": [["V", "4c", 0, 0, 0], ["V", "16l", 0.1657, 0.6657, 0.1515], ["Si", "4a", 0, 0, 0.25], ["Si", "8h", 0.3674, 0.8674, 0]], "relaxed_in": "r²SCAN", "before_relaxation": {"source": "a calculated one from the Alexandria database", "space_group": "I4/mcm", "cell": {"a": 6.191, "c": 11.057}, "sites": [["V", "4c", 0, 0, 0], ["V", "16l", 0.1654, 0.6654, 0.1518], ["Si", "4a", 0, 0, 0.25], ["Si", "8h", 0.367, 0.867, 0]]}}, "values": {"formation_energy_eV_per_atom": -0.587, "energy_above_hull_meV_per_atom": 35, "cohesive_energy_eV_per_atom": 5.26, "band_gap_eV": 0.0, "states_at_fermi_level_per_eV_per_atom": 0.51, "unenhanced_sommerfeld_coefficient_mJ_per_K2_per_mol_of_atoms": 1.21, "density_g_per_cm3": 5.41, "volume_Å3_per_atom": 13.0, "magnetic_order": "none", "dimensions_of_bonding": 3, "is_polar": false, "nearest_neighbours_Å": {"Si–Si": 2.31, "V–Si": 2.41}, "neighbours": {"V1": "6 Si (4 at 2.41 and 2 at 2.74 Å) and 8 V at 2.84 Å", "V2": "5 Si (1 at 2.42, 2 at 2.49 and 2 at 2.54 Å) and 11 V at 2.61 to 3.32 Å", "Si1": "10 V (8 at 2.54 and 2 at 2.74 Å)", "Si2": "1 Si at 2.31 Å and 8 V (2 at 2.41, 2 at 2.42 and 4 at 2.49 Å)"}, "lowest_mixture_of_other_formulas": [{"formula": "V6Si5", "space_group": "Ibam", "share_of_atoms": 0.611, "formation_energy_eV_per_atom": -0.573, "structure_is_from": "the Materials Project"}, {"formula": "V3Si", "space_group": "Pm-3n", "share_of_atoms": 0.389, "formation_energy_eV_per_atom": -0.509, "structure_is_from": "the Materials Project"}], "energy_above_that_mixture_meV_per_atom": -40}, "measured": ["Measured: band gap 0 eV (metallic, no gap).", "Measured: density 5.33 g/cm³ (tetragonal, W5Si3 type, high-temperature phase).", "Measured: density 5.32 g/cm³.", "Measured: density 5.27 g/cm³ (specific gravity).", "Measured: formation enthalpy -94 kcal/mol (298 K).", "Measured: formation enthalpy -395 kJ/mol.", "Measured: formation enthalpy -403.2 kJ/mol (298 K).", "Measured: volume 13.21 Å³/atom (diffraction)."], "notes_on_the_results": {"notes": ["The crystal lies 35 meV per atom above another structure of this formula, a measured one (COD 1539602) in space group I4/mcm too but with its atoms arranged differently. That structure has a formation energy of −0.622 eV per atom and 12.8 Å³ per atom, and is listed with 16 atoms in its primitive cell. On its own mesh of k-points, that structure's gap is zero in r²SCAN.", "No lower state came from starting with parallel or opposed spins."]}, "run_times": {"relaxation_and_ground_state": ["The learned potential PET-OMat, first guess at the structure, which DFT may not use (16 atoms): 12 s on 4 vCPUs (AMD EPYC).", "r²SCAN single point, 12 runs (16 atoms): from 9 s (144 k-points, light settings) to 31 s (144 k-points, spin-polarised, light settings) on 4 vCPUs (AMD EPYC), summing to 3.8 min.", "r²SCAN single point, 4 runs (spin-polarised, light settings): from 10 s to 15 s (both of those: 16 atoms, 144 k-points) on 16 vCPUs (AMD EPYC), summing to 48 s.", "r²SCAN relaxation (16 atoms, 200 k-points, 6 steps): 10 s on 16 vCPUs (AMD EPYC).", "r²SCAN single point with band energies (16 atoms, 245 k-points, bands at 112 k-points): 14 s on 16 vCPUs (AMD EPYC).", "Together these used 35 vCPU-minutes."]}}